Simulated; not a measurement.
{"material": "amorphous Al₇₆Y₁₄Hf₁₀ oxynitride with 44% N", "family": "amorphous high-κ oxides", "design": {"base": "Al", "second": "Hf", "second_percent": 10, "third": "Y", "third_percent": 14, "fourth": null, "fourth_percent": 0, "nitrogen": 44}, "nominal_atomic_percent": {"Al": 33.47, "Hf": 4.4, "N": 24.62, "O": 31.34, "Y": 6.17}, "method": "One cell of this glass, which learned potentials quenched from the melt and DFT then relaxed. One cell's values scatter about the glass's. Springs kept the hot anions from pairing. So fast a quench leaves more disorder than a real glass has, and the composition may really crystallise or unmix. VASP then calculated the cells in r²SCAN+rVV10 at one k-point, without spin. A cell counts as relaxed if no force is over 0.15 eV/Å. A learned potential proposes how the ions follow a strain or a field, and directions in which it slides are pinned. That can leave one cell's modulus a fifth too high. The moduli are Voigt's averages, an upper bound. Neighbours are counted within 1.32 times the cation's usual distance to its three nearest anions, and their means are over the cations. The mean bond length averages each kind of bond's median. The formation energy is from the elements' crystals and molecules, whose runs had their own cutoff and k-meshes, with no correction. The electrons' responses are plain r²SCAN's. The spectrum is of independent electrons on a finer mesh, with the empty bands raised by HSE06's shift. Tauc's line is fitted where α is 30,000 to 200,000 per cm, and no gap is given where it ends well below the cells' lowest transitions. The index is at 633 nm, from ε∞ in a finite field, with that spectrum's dispersion.", "check_against_measurements": {"summary": "Against measurements on dense films and bulk glasses of oxides and oxynitrides, this method's mean error, and its root-mean-square error in a change, were: density 1% low and 5% (45 cases); Young's modulus 18% low and 21% (29 cases); index 1% high and 3% (34 cases); dielectric constant κ 3% low and 37% (76 cases); Tauc gap 13% low and 23% (31 cases, and 1 with no value). Over amorphous materials of all sorts, they were 1% high and 2% for 50 bond lengths, and 1% high and 13% for 53 coordination numbers. No formation energy or thermal conductivity was compared.", "properties": {"density": {"bar": "met", "least_change_taken_as_resolved": "12%"}, "Young's modulus": {"bar": "missed, with an error in a change of 21% (23% among films), against a bar of 11% and 64% for predicting no change", "least_change_taken_as_resolved": "26%"}, "refractive index": {"bar": "missed, with an error in a change of 4.1% among films, against a bar of 3.5% and 19% for predicting no change", "least_change_taken_as_resolved": "7%"}, "dielectric constant κ": {"bar": "missed, with an error in a change of 37% (45% among films), against a bar of 15% and 90% for predicting no change", "least_change_taken_as_resolved": "57%"}, "Tauc gap": {"bar": "missed, with an error in a change of 23%, against a bar of 9% and 39% for predicting no change", "least_change_taken_as_resolved": "26%"}, "mean bond length": {"bar": "missed, with an error in a change of 2.7% among films, against a bar of 2% and 22% for predicting no change", "least_change_taken_as_resolved": "4%"}, "mean coordination number": {"bar": "missed, with an error in a change of 13% (15% among films), against a bar of 10% and 69% for predicting no change", "least_change_taken_as_resolved": "17%"}}}, "atoms_in_the_cell": {"Al": 34, "Hf": 4, "N": 24, "O": 32, "Y": 6}, "density_g_per_cm3": 4.277, "youngs_modulus_gpa": 164.045, "mean_coordination": 4.636, "mean_bond_length_angstrom": 1.971, "formation_energy_ev_per_atom": -2.48, "static_dielectric_constant": 16.702, "refractive_index": 1.993, "tauc_gap_ev": 4.436, "bulk_modulus_gpa": 123.246, "shear_modulus_gpa": 64.172, "electronic_dielectric_constant": 3.843, "hse06_gap_between_levels_at_gamma_ev": 4.023, "failures": [], "structure_from_the_learned_potential": {"cubic_cell_side_angstrom": 10.533, "positions_angstrom": {"Al": [[8.975, 1.556, 7.194], [9.665, 1.622, 2.453], [2.183, 4.227, 5.161], [9.093, 9.394, 1.769], [9.949, 9.414, 4.812], [1.413, 9.124, 7.017], [5.531, 8.012, 9.79], [4.968, 5.264, 0.607], [9.063, 6.997, 3.736], [2.646, 1.579, 7.704], [0.37, 6.683, 5.579], [7.59, 4.157, 2.875], [1.088, 9.93, 1.972], [2.056, 5.576, 0.341], [4.064, 1.872, 9.902], [8.226, 4.83, 5.986], [3.07, 4.367, 2.656], [1.498, 2.54, 0.597], [0.075, 7.795, 10.294], [7.509, 0.134, 9.232], [3.238, 6.654, 6.193], [3.485, 1.353, 2.103], [5.774, 2.261, 7.307], [6.589, 8.766, 2.289], [0.127, 4.336, 2.509], [5.929, 5.661, 7.884], [8.957, 2.629, 10.083], [4.335, 2.429, 4.353], [8.731, 5.558, 8.751], [3.924, 9.367, 0.852], [6.533, 3.474, 9.727], [5.634, 10.321, 7.514], [2.635, 7.552, 8.874], [6.651, 9.154, 4.754]], "Hf": [[6.519, 1.21, 1.595], [7.927, 6.174, 1.043], [0.945, 1.313, 4.949], [1.989, 7.179, 2.813]], "N": [[4.45, 1.237, 8.109], [3.443, 5.762, 1.589], [5.837, 6.189, 9.721], [9.099, 5.217, 2.411], [4.48, 0.612, 0.731], [2.731, 9.048, 2.278], [2.596, 5.797, 9.2], [8.29, 8.52, 5.081], [8.187, 7.837, 2.239], [7.655, 6.028, 7.364], [10.489, 9.335, 0.661], [3.783, 4.13, 4.291], [9.745, 0.675, 5.737], [7.279, 1.822, 10.179], [1.942, 2.634, 6.216], [7.986, 2.333, 2.609], [1.745, 5.634, 6.189], [6.428, 9.182, 8.713], [0.297, 7.682, 3.89], [6.352, 5.171, 1.879], [10.125, 10.439, 3.072], [2.252, 2.294, 9.439], [7.066, 4.38, 4.604], [7.157, 1.004, 7.412]], "O": [[5.462, 8.441, 1.018], [0.246, 2.696, 3.357], [0.889, 4.235, 0.831], [5.376, 9.633, 5.9], [3.748, 8.535, 9.81], [4.948, 3.463, 10.488], [8.176, 4.303, 9.981], [5.719, 8.025, 3.728], [6.565, 10.32, 3.339], [5.146, 2.093, 2.834], [1.003, 6.858, 0.957], [1.668, 0.136, 7.753], [9.827, 2.103, 8.662], [3.274, 7.222, 4.48], [10.144, 1.998, 0.719], [10.522, 8.202, 6.511], [9.436, 5.83, 5.139], [1.622, 9.878, 5.291], [6.031, 3.828, 8.052], [9.095, 10.04, 8.7], [3.104, 1.115, 3.885], [4.85, 6.073, 6.527], [9.076, 6.94, 9.866], [1.056, 8.383, 8.922], [8.635, 3.13, 6.37], [1.795, 0.865, 1.313], [2.876, 2.954, 1.704], [10.165, 5.072, 8.07], [1.5, 4.967, 3.438], [5.424, 2.094, 5.615], [2.904, 8.114, 7.142], [7.625, 10.098, 1.019]], "Y": [[1.457, 4.269, 8.077], [7.485, 2.021, 4.839], [8.359, 8.303, 7.382], [3.648, 9.439, 4.454], [5.398, 5.799, 4.155], [0.429, 0.266, 9.544]]}}, "structure_relaxed_by_dft": {"cubic_cell_side_angstrom": 10.536, "positions_angstrom": {"Al": [[8.996, 1.56, 7.187], [9.671, 1.616, 2.46], [2.173, 4.221, 5.145], [9.121, 9.372, 1.82], [9.955, 9.394, 4.827], [1.435, 9.136, 7.006], [5.547, 8.018, 9.801], [4.973, 5.27, 0.609], [9.072, 6.948, 3.723], [2.638, 1.592, 7.706], [0.365, 6.687, 5.594], [7.597, 4.155, 2.888], [1.096, 9.943, 1.966], [2.054, 5.584, 0.338], [4.06, 1.886, 9.901], [8.229, 4.828, 5.995], [3.062, 4.374, 2.647], [1.494, 2.543, 0.59], [0.07, 7.8, 10.298], [7.509, 0.183, 9.144], [3.247, 6.655, 6.181], [3.483, 1.361, 2.092], [5.761, 2.264, 7.302], [6.607, 8.795, 2.297], [0.127, 4.326, 2.502], [5.924, 5.655, 7.89], [8.967, 2.622, 10.091], [4.331, 2.426, 4.343], [8.722, 5.57, 8.754], [3.929, 9.371, 0.841], [6.547, 3.466, 9.733], [5.604, 10.316, 7.525], [2.629, 7.558, 8.871], [6.639, 9.138, 4.779]], "Hf": [[6.514, 1.205, 1.602], [7.936, 6.172, 1.046], [0.954, 1.291, 4.943], [1.977, 7.175, 2.82]], "N": [[4.446, 1.239, 8.116], [3.441, 5.771, 1.583], [5.851, 6.19, 9.73], [9.101, 5.223, 2.427], [4.483, 0.617, 0.714], [2.731, 9.044, 2.272], [2.574, 5.801, 9.194], [8.289, 8.528, 5.102], [8.195, 7.817, 2.261], [7.643, 6.031, 7.364], [10.486, 9.337, 0.671], [3.778, 4.131, 4.28], [9.761, 0.658, 5.745], [7.293, 1.804, 10.178], [1.955, 2.631, 6.205], [7.989, 2.331, 2.617], [1.752, 5.634, 6.171], [6.439, 9.208, 8.734], [0.286, 7.683, 3.9], [6.354, 5.161, 1.878], [10.155, 10.443, 3.089], [2.247, 2.305, 9.435], [7.066, 4.378, 4.614], [7.151, 1.014, 7.391]], "O": [[5.476, 8.461, 1.023], [0.252, 2.693, 3.363], [0.892, 4.241, 0.827], [5.363, 9.598, 5.929], [3.76, 8.522, 9.807], [4.96, 3.462, 10.487], [8.193, 4.3, 9.982], [5.733, 8.013, 3.729], [6.483, 10.341, 3.402], [5.138, 2.108, 2.816], [0.998, 6.862, 0.957], [1.673, 0.143, 7.748], [9.836, 2.121, 8.662], [3.272, 7.229, 4.471], [10.152, 2.007, 0.73], [0.005, 8.225, 6.502], [9.437, 5.829, 5.153], [1.666, 9.88, 5.293], [6.038, 3.82, 8.059], [9.101, 10.072, 8.687], [3.101, 1.115, 3.873], [4.846, 6.062, 6.534], [9.063, 6.948, 9.882], [1.054, 8.403, 8.93], [8.656, 3.135, 6.375], [1.8, 0.863, 1.293], [2.863, 2.958, 1.699], [10.168, 5.166, 8.037], [1.495, 4.981, 3.42], [5.41, 2.092, 5.615], [2.901, 8.101, 7.145], [7.626, 10.096, 1.174]], "Y": [[1.432, 4.283, 8.072], [7.48, 1.997, 4.851], [8.373, 8.296, 7.383], [3.682, 9.442, 4.428], [5.406, 5.781, 4.139], [0.438, 0.259, 9.545]]}}, "run_times": ["melt and quench on the learned potential PET-MAD-S 1.6 (with VASP's single points, to correct its pressure), 6 runs (100 to 102 atoms): 5,158 to 8,869 s each on 4 vCPUs (AMD EPYC).", "r²SCAN+rVV10 relaxation in VASP, 6 runs (100 to 102 atoms): 303 to 722 s each on 16 vCPUs (AMD EPYC).", "r²SCAN response to a field in VASP, 4 runs (100 to 102 atoms): 1,136 to 1,434 s each on 16 vCPUs (AMD EPYC).", "r²SCAN+rVV10 force constants in VASP, 4 runs (100 to 102 atoms): 553 to 801 s each on 16 vCPUs (AMD EPYC).", "r²SCAN+rVV10 elastic constants in VASP, 6 runs (100 to 102 atoms): 709 to 1,452 s each on 16 vCPUs (AMD EPYC, Intel Xeon).", "HSE06 levels in VASP, 4 runs (100 to 102 atoms): 107 to 227 s each on 16 vCPUs (AMD EPYC, Intel Xeon).", "r²SCAN optical spectrum in VASP, 4 runs (100 to 102 atoms): 586 to 625 s each on 16 vCPUs (AMD EPYC)."]}